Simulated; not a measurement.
{"formula": "V2IrSi2", "space_group": "P4/mbm", "property": "magnetic moments under pressure", "method": {"name": "r²SCAN, from cells of slightly less and more volume with the shape and atoms relaxed, at 0 K", "program": "dft", "known_error": "In our tests of r²SCAN on three strongly magnetic metals, the net moment's fall with pressure was within 12% of the measured one in two of them, but three times too small in YFe₂, and in 29 crystals whose d ln m/d ln V was 1 or more, another meta-GGA found no magnetic order in half, and typically differed by a factor of two in the rest."}, "notes": ["r²SCAN can give V, Cr or Mn moments that are too large, or that the real metal lacks, and may then make it far too soft. In one test, on ten metals in which a third or more of the atoms were of those elements and had at least 1 μB, three bulk moduli were 24 to 43% below the measured ones, and the rest within 18%.", "The values leave out spin–orbit coupling.", "The remaining notes are on the crystal's structure and ground state.", "r²SCAN can give a metal moments that are too large, or that the real one lacks, and can choose the wrong order."], "structure": {"cell": {"a": 6.027, "c": 3.798}, "sites": [["V", "4g", 0.1629, 0.6629, 0], ["Ir", "2b", 0, 0, 0.5], ["Si", "4h", 0.3624, 0.8624, 0.5]], "relaxed_in": "r²SCAN", "starting_structure": "a calculated one from the Alexandria database"}, "values": {"log_moment_slope_with_log_volume": 2.73, "hydrostatic_bulk_modulus_GPa": 177}, "ground_state": {"method": "r²SCAN", "program": "dft", "energy_above_hull_meV_per_atom": 76, "magnetic_order": "antiferromagnetic"}, "notes_on_the_results": {"notes": ["With 2% less and more volume (steps of 0.02 in ln V), and the shape and atoms relaxed, in the same magnetic order, the pressure changes by +3.74 and −3.34 GPa, which is a bulk modulus of 177 GPa. Each 1% of volume changes a by 0.26% and c by 0.49%.", "The integral of the spin density's size, which is 0.70 μB per atom, changes by −5.13% when squeezed and by +5.78% when stretched, so d ln m/d ln V is 2.73."]}, "run_times": {"this_property": ["r²SCAN relaxation in a fixed cell, 5 runs (10 atoms, 576 k-points, spin-polarised): from 17 s to 42 s (both of those: 3 steps) on 16 vCPUs (Intel Xeon), summing to 2.7 min."]}}